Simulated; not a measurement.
{"formula": "Cs2NaRuF6", "space_group": "Fm-3m", "property": "relaxed structure and formation energy", "method": {"name": "r²SCAN", "program": "dft", "known_error": "On oxides and halides in our tests, it missed measured formation enthalpies by 0.07 eV per atom and volumes by 1% on average. Its competing phases and elements may have used any of our builds. Put on one zero, their energies agreed within 0.13 meV per atom in nine of ten, but about one magnetic run in fifty ended in another state."}, "notes": ["A learned potential took the relaxation's first steps, and DFT finished it. No distortion of lower symmetry was looked for, except any that an order of spins or orbitals brings, so the crystal may be unstable against one.", "The hull is built from a list of measured and predicted phases of these elements, in the same method. Most of those were relaxed by a learned potential and then loosely by DFT, which in a few left the potential's cell as it was.", "In our tests the cohesive energies of 22 transition metals missed by 0.4 eV per atom on average, and a compound carries its elements' errors in proportion.", "The formation energy is relative to bcc Cs, bcc Na, hcp Ru and F₂ molecules.", "Our list of phases has no other structure of this formula, so none was compared.", "The relaxed crystal is itself among the listed phases, one from the Materials Project.", "Its gap is called direct or indirect in the zone of the magnetic cell, which is twice as large as the crystal's primitive cell and folds its bands.", "The calculation leaves out spin–orbit coupling, which is strong on Ru, and can change or remove the moments, and with them the order and any gap.", "r²SCAN can choose the wrong magnetic order, or give one to a crystal that really has none."], "caution": "Some of these results are doubtful; see the notes after them.", "structure": {"cell": {"a": 8.752}, "sites": [["Cs", "8c", 0.25, 0.25, 0.25], ["Na", "4a", 0, 0, 0], ["Ru", "4b", 0.5, 0.5, 0.5], ["F", "24e", 0.2693, 0, 0]], "relaxed_in": "r²SCAN", "before_relaxation": {"source": "a calculated one from the Materials Project", "space_group": "Fm-3m", "cell": {"a": 8.905}, "sites": [["Cs", "8c", 0.25, 0.25, 0.25], ["Na", "4a", 0, 0, 0], ["Ru", "4b", 0.5, 0.5, 0.5], ["F", "24e", 0.2704, 0, 0]]}}, "values": {"formation_energy_eV_per_atom": -2.651, "energy_above_hull_meV_per_atom": 0, "cohesive_energy_eV_per_atom": 4.05, "band_gap_eV": 0.86, "gap_is_direct": true, "least_direct_gap_eV": 0.86, "density_g_per_cm3": 4.99, "volume_Å3_per_atom": 16.76, "magnetic_order": "antiferromagnetic", "kind_of_order_is_decided_in_this_method": false, "net_moment_μB_per_formula_unit": 0.0, "dimensions_of_bonding": 3, "is_polar": false, "nearest_neighbours_Å": {"Ru–F": 2.02, "Na–F": 2.36, "Cs–F": 3.1}, "neighbours": {"Cs": "12 F at 3.10 Å [CsF₁₂ cuboctahedron]", "Na": "6 F at 2.36 Å [NaF₆ octahedron]", "Ru": "6 F at 2.02 Å [RuF₆ octahedron]", "F": "1 Ru at 2.02 Å, 1 Na at 2.36 Å and 4 Cs at 3.10 Å"}, "shortest_distances_of_other_pairs_Å": {"Cs–Na": 3.79, "Cs–Ru": 3.79}, "lowest_mixture_of_other_formulas": [{"formula": "Cs2RuF6", "space_group": "P-3m1", "share_of_atoms": 0.675, "formation_energy_eV_per_atom": -2.616, "structure_is_by_analogy": true}, {"formula": "NaF", "space_group": "Fm-3m", "share_of_atoms": 0.2, "formation_energy_eV_per_atom": -2.951, "structure_is_from": "the Materials Project"}, {"formula": "CsF", "space_group": "Fm-3m", "share_of_atoms": 0.1, "formation_energy_eV_per_atom": -2.856, "structure_is_from": "the Materials Project"}, {"formula": "Ru", "share_of_atoms": 0.025}], "energy_above_that_mixture_meV_per_atom": -9}, "notes_on_the_results": {"notes": ["The lowest orders that were compared lie within 1 meV per magnetic atom of each other, so in this method the crystal would order only below about 10 K, if at all, unless other pairs of spins couple more strongly.", "Through its 6 F, Na shares corners with 6 Ru. Through its 6 F, Ru shares corners with 6 Na. That count leaves out Cs.", "The magnetic order is undecided, since the lowest states are too close to rank with confidence.", "The gap depends on the order: in r²SCAN and on the same k-points, another state, with a net moment of 1.0 μB per formula unit, has a gap that is 0.07 eV narrower.", "A distortion to a lower symmetry strains the crystal by up to 0.9% and shifts atoms by up to 0.03 Å, which is averaged out in the structure that is given. Before that averaging, Ru has 6 F (4 at 2.00 and 2 at 2.07 Å).", "Without a U, the gap in r²SCAN of a compound with moments on an open d shell can be several times too narrow."]}, "run_times": {"relaxation_and_ground_state": ["The learned potential PET-MAD, first guess at the structure, which DFT may not use (10 atoms): 12 s on 4 vCPUs (Intel Xeon).", "r²SCAN single point, 7 runs (10 atoms, spin-polarised): from 6 s (5×5×5 k-mesh, light settings) to 23 s (8×8×8 k-mesh) on 4 vCPUs (AMD EPYC), summing to 81 s.", "r²SCAN relaxation (10 atoms, 6×6×6 k-mesh, spin-polarised, 4 steps): 20 s on 16 vCPUs (AMD EPYC).", "r²SCAN single point, 8 runs: from 4 s (10 atoms, 6×6×6 k-mesh, light settings) to 20 s (20 atoms, 64 k-points, spin-polarised, light settings) on 4 vCPUs (AMD EPYC), summing to 93 s.", "r²SCAN single point, 7 runs (spin-polarised): from 8 s (20 atoms, 64 k-points, light settings) to 38 s (40 atoms, 64 k-points, light settings) on 16 vCPUs, summing to 1.9 min.", "r²SCAN relaxation, 3 runs (spin-polarised): from 9 s (10 atoms, 5×5×5 k-mesh, 7 steps) to 42 s (40 atoms, 36 k-points, 5 steps) on 16 vCPUs, summing to 66 s.", "r²SCAN single point with band energies, 2 runs (20 atoms, 108 k-points, spin-polarised): 11 s (bands at 24 k-points) and 25 s (bands at 92 k-points) on 16 vCPUs (AMD EPYC).", "Together these used 76 vCPU-minutes."]}}